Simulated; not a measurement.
{"guest": "Zr", "face": "tetragonal MoSi₂(112)", "about": "Zr in place of Mo, from the face inwards. That bears on whether it gathers at the face of a growing film of MoSi2, or is buried in it. The face was cut from the crystal with a = 3.22, c = 7.87 Å, with Si outermost. Its outer atoms shift off their symmetric places, in patterns that lie within 0.02 eV a cell of one another.", "method": "Plane-wave PAW DFT in VASP 6.6.1, with its usual datasets at 450 eV. rev-vdW-DF2 made the structures, from the proposals of the learned potential PET-MAD. RPBE, BEEF-vdW and r²SCAN+rVV10 are single points on those, with all lengths scaled to each one's own lattice. The face is an ideal one, in a small cell with no other defect, and energies are electronic unless they say otherwise. The slab is Mo20Si48, 10.3 Å thick with its lowest 20 atoms held, in a cell of 0.83 nm² by 24 Å. Its k-mesh is 3×2 shifted for structures and 4×4 shifted for energies, which are extrapolated from a Gaussian smearing of 0.2 eV, and have a dipole correction. The slab's runs have no spin, and each state was tested for a magnet from one start in rev-vdW-DF2. As the clean slab relaxed, an atom moved by 0.34 Å from the ideal cut. Against rev-vdW-DF2's, lengths are +0.5% in RPBE, +0.0% in BEEF-vdW, -0.5% in r²SCAN+rVV10. The guest is counted from solid Zr, and the atom that it replaces from solid Mo, which needn't be in equilibrium with this compound.", "search": "One Mo atom was replaced in each of 3 of its planes. At each site, PET-MAD relaxed 32 starts up to 1.5 Å off the site, and DFT the lowest one or two that stayed within 2.4 Å of it and left the other atoms on theirs. Any structure in which whole planes of the film had slid was set aside, even if lower, since these values are for the unfaulted film. The guest may be lower between the atoms, on top of the face, or where a neighbour has filled the site, none of which is sought here, and nor is any barrier.", "known_errors": ["Our check against measurements, mostly quoted ones, had only lone atoms in pure metals, with no halogen and only two on a lattice site. It added the interstitials' zero-point energies. For the deepest H's energy against the enthalpy of solution in the bulk, in 14 cases (H), rev-vdW-DF2 was off by a mean 0.11 eV (24% of their mean size), and by 21% in the changes between them, which met our mark. The first figure is 42% in RPBE, 52% in BEEF-vdW and 23% in r²SCAN+rVV10. For the face's state against the deepest, beside the enthalpy of segregation, in 15 cases (C, S, Si and H), rev-vdW-DF2 was off by a mean 0.29 eV (23% of their mean size), and by 56% in the changes between them, which missed our mark. The first figure is 25% in RPBE, 25% in BEEF-vdW and 30% in r²SCAN+rVV10. Those on a lattice site were off by 0.70 eV (50%) and 0.75 eV (79%), against measurements that we had marked beforehand as weak.", "In random samples, the differences between a case's states and tops moved by a mean 0.01 eV (1% of their mean size) and at most 0.10 eV, in 174 cases, with two more k-points each way in rev-vdW-DF2. Lone atoms' formation energies then moved by a mean 0.01 eV (1% of their mean size) and at most 0.14 eV, in 171 cases. The Bader charges' grid wasn't tested.", "Our DFT code, a second code with its own datasets, differed on the energies between states and tops by a mean 0.02 eV (1% of their mean size) and at most 0.14 eV, in 122 cases, and in r²SCAN+rVV10 by a mean 0.02 eV (1% of their mean size) and at most 0.15 eV, in 122 cases. It didn't repeat the formation energies.", "On lattice sites, a larger slab moved those differences in rev-vdW-DF2 by a mean 0.11 eV (13% of their mean size) and at most 0.53 eV, in 18 cases, and the formation energies by a mean 0.09 eV (5% of their mean size) and at most 0.59 eV, in 20 cases.", "Between the atoms, a larger slab moved those differences in rev-vdW-DF2 by a mean 0.08 eV (4% of their mean size) and at most 0.37 eV, in 9 cases, and the formation energies by a mean 0.05 eV (4% of their mean size) and at most 0.20 eV, in 9 cases.", "With three times the starts, on the same potential, 1 of 119 states and 1 of 15 tops were new or over 0.05 eV lower."], "sites": [{"site_under_the_outermost_atoms_Å": 1.1, "the_guest_lies": "in the site", "formation_energy_eV": {"rev-vdW-DF2": 0.19, "RPBE": 0.3, "BEEF-vdW": 0.32, "r²SCAN+rVV10": 0.36, "range": "0.17 eV, 58% of their mean size", "signs": "agree"}, "energy_over_that_at_5.0_Å_eV": {"rev-vdW-DF2": -0.86, "RPBE": -0.88, "BEEF-vdW": -0.89, "r²SCAN+rVV10": -1.05, "range": "0.19 eV, 21% of their mean size", "signs": "agree"}, "in_rev-vdW-DF2": {"move_off_the_site_Å": 0.34, "height_over_the_clean_face's_outermost_atoms_Å": -0.8, "nearest_neighbours_Å": {"Si": [2.65, 2.66, 2.66, 2.68, 2.7, 2.72, 2.77, 2.79, 2.85]}, "bader_charge_e": 1.2, "largest_move_of_a_film_atom_Å": 0.32, "it_and_its_neighbours_Å": "Zr 0.00 0.00 -0.80; Si -0.09 -2.50 0.09; Si 2.37 -1.14 -0.41; Si -0.19 2.46 0.20; Si -2.39 -1.15 -0.42; Si 2.29 1.17 -1.61; Si -2.31 1.18 -1.60; Si -0.01 -2.24 -2.43; Si -0.02 2.28 -2.40; Si -0.01 0.02 -3.66"}}, {"site_under_the_outermost_atoms_Å": 3.1, "the_guest_lies": "in the site", "formation_energy_eV": {"rev-vdW-DF2": 0.61, "RPBE": 0.74, "BEEF-vdW": 0.75, "r²SCAN+rVV10": 0.86, "range": "0.25 eV, 34% of their mean size", "signs": "agree"}, "energy_over_that_at_5.0_Å_eV": {"rev-vdW-DF2": -0.44, "RPBE": -0.44, "BEEF-vdW": -0.46, "r²SCAN+rVV10": -0.55, "range": "0.11 eV, 23% of their mean size", "signs": "agree"}, "in_rev-vdW-DF2": {"move_off_the_site_Å": 0.21, "height_over_the_clean_face's_outermost_atoms_Å": -2.86, "nearest_neighbours_Å": {"Si": [2.69, 2.69, 2.7, 2.72, 2.74, 2.74, 2.74, 2.75, 2.81, 2.86, 3.27], "Mo": [3.08, 3.12]}, "bader_charge_e": 1.18, "largest_move_of_a_film_atom_Å": 0.57, "it_and_its_neighbours_Å": "Zr 0.00 0.00 -2.86; Si -2.38 -1.18 -2.45; Si -0.13 -2.41 -1.68; Si 2.30 1.15 -3.70; Si -2.32 1.15 -3.70; Si 2.43 -1.19 -2.49; Si -0.04 2.37 -1.49; Si -0.02 2.30 -4.36; Si -0.02 -2.29 -4.38; Si -0.02 -0.01 -5.68; Si -0.15 0.36 -0.03; Mo 2.27 1.14 -1.12; Mo -2.33 1.11 -1.12; Si 1.52 -1.22 -0.24"}}, {"site_under_the_outermost_atoms_Å": 5.0, "the_guest_lies": "in the site", "formation_energy_eV": {"rev-vdW-DF2": 1.05, "RPBE": 1.18, "BEEF-vdW": 1.21, "r²SCAN+rVV10": 1.4, "range": "0.35 eV, 29% of their mean size", "signs": "agree"}, "in_rev-vdW-DF2": {"move_off_the_site_Å": 0.04, "height_over_the_clean_face's_outermost_atoms_Å": -5.0, "nearest_neighbours_Å": {"Si": [2.64, 2.64, 2.67, 2.68, 2.68, 2.68, 2.68, 2.69, 2.7, 2.7], "Mo": [3.22, 3.22, 3.23, 3.23]}, "bader_charge_e": 1.11, "largest_move_of_a_film_atom_Å": 0.12, "it_and_its_neighbours_Å": "Zr 0.00 0.00 -5.00; Si 0.01 -0.02 -2.36; Si 0.00 0.01 -7.64; Si -2.32 -1.14 -4.31; Si 2.32 -1.14 -4.31; Si -2.32 1.15 -5.68; Si 2.32 1.15 -5.68; Si 0.00 -2.31 -3.63; Si 0.00 2.31 -3.62; Si 0.00 -2.30 -6.41; Si 0.00 2.32 -6.38; Mo 2.28 1.14 -3.03; Mo -2.28 1.14 -3.03; Mo 2.28 -1.13 -6.98; Mo -2.28 -1.13 -6.98"}}], "run_times": ["rev-vdW-DF2 single points on a crystal at several volumes in VASP, 3 runs (1 to 3 atoms): 289 to 444 s each on 16 vCPUs (AMD EPYC, Intel Xeon).", "RPBE single points on a crystal at several volumes in VASP, 3 runs (1 to 3 atoms): 25 to 72 s each on 16 vCPUs (AMD EPYC, Intel Xeon).", "BEEF-vdW single points on a crystal at several volumes in VASP, 3 runs (1 to 3 atoms): 356 to 454 s each on 16 vCPUs (AMD EPYC, Intel Xeon).", "r²SCAN+rVV10 single points on a crystal at several volumes in VASP, 3 runs (1 to 3 atoms): 94 to 568 s each on 16 vCPUs (AMD EPYC).", "a search with the learned potential PET-MAD, 4 runs (68 atoms): 64 to 81 s each on 16 vCPUs (AMD EPYC, Intel Xeon).", "rev-vdW-DF2 relaxation of a slab in VASP, with the learned potential PET-MAD choosing the steps, 6 runs (68 atoms): 427 to 986 s each on 16 vCPUs (AMD EPYC, Intel Xeon).", "rev-vdW-DF2 single point on a slab in VASP, with Bader's charges by critic2, 5 runs (68 atoms): 520 to 781 s each on 16 vCPUs (AMD EPYC, Intel Xeon).", "RPBE, BEEF-vdW and r²SCAN+rVV10 single points on a slab in VASP, 4 runs (68 atoms): 2,362 to 3,467 s each on 16 vCPUs (AMD EPYC, Intel Xeon).", "rev-vdW-DF2 test for spin in VASP, 4 runs (68 atoms): 849 to 1,106 s each on 16 vCPUs (AMD EPYC, Intel Xeon)."]}